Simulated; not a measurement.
{"formula": "Ni4AlGe3", "space_group": "Cm", "property": "optical response and colour of a metal", "method": {"name": "r²SCAN", "program": "dft", "known_error": "In our tests on 21 metals, its reflectance near 633 nm missed the measured one by 4 percentage points in the median, but by 19 to 28 in copper, TiN and AuAl₂, and in an earlier test by 38 in VN."}, "notes": ["The spectrum is that of independent particles, without local fields or spin–orbit coupling. The free electrons' damping isn't calculated, but taken as 0.1 eV. The transitions between bands are smeared by 0.1 eV, and their lifetimes, which would smooth peaks and dips, are left out.", "A reflectance is a flat surface's at normal incidence, and the colour is that of its mirror reflection in daylight. They and ε are means over polarisations. The film is free-standing and has that mean ε, and the sunlight is AM1.5G. The sphere is far smaller than the wavelength, and a value for a range is a mean over photon energy.", "The lowest plasmon is taken as the first energy at which ε₁ rises through zero with an ε₂ under 2, or under 5 if that zero is sharp. The strongest peak of energy loss can lie far higher. Over 8 eV ε₁ often grazes zero, so the plasmon can be many eV wide, and another zero could have counted. Its energy hasn't been tested against measurement."], "values": {"unscreened_plasma_energy_of_free_electrons_eV": 4.94, "least_unscreened_plasma_energy_over_polarisations_eV": 3.73, "polarisation_of_plasmon_and_onset": "in the direction in which the crystal conducts best", "lowest_plasmon_eV": 18.5, "interband_onset_eV": null, "reflectance_percent": {"450 nm": 44, "550 nm": 51, "633 nm": 53, "650 nm": 53}, "permittivity_at_633_nm": {"ε1": -0.82, "ε2": 18}, "interband_ε2": {"0.5 eV": 61, "0.75 eV": 28, "1 eV": 21, "1.25 eV": 21, "1.5 eV": 19, "2 eV": 17, "3 eV": 11, "5 eV": 13}, "plasmonic_quality_−ε1/ε2_at_633_nm": 0.05, "colour_CIELAB": {"L*": 77, "a*": 1, "b*": 8, "C*": 8}, "sunlight_absorbed_by_an_opaque_piece_percent": 43, "daylight_through_a_10_nm_film_percent": 30, "width_of_hyperbolic_range_eV": 0.0, "absorption_of_a_small_sphere_in_water_um2_per_um3": {"400 to 700 nm": 18, "700 to 1350 nm": 6.1}, "mean_interband_ε2_from_800_to_2500_nm": 27}, "structure": {"cell": {"a": 11.551, "b": 3.847, "c": 4.839, "beta": 102.06}, "sites": [["Ni", "2a", 0, 0, 0], ["Ni", "2a", 0.0015, 0, 0.5015], ["Ni", "2a", 0.2052, 0, 0.3347], ["Ni", "2a", 0.7913, 0, 0.6722], ["Al", "2a", 0.4224, 0, 0.6981], ["Ge", "2a", 0.1858, 0, 0.8296], ["Ge", "2a", 0.5668, 0, 0.2904], ["Ge", "2a", 0.8147, 0, 0.1807]], "relaxed_in": "r²SCAN", "starting_structure": "a calculated one, made by putting other elements into a structure from the Materials Project or the Crystallography Open Database and relaxing it with the learned potential PET-OMat"}, "ground_state": {"method": "r²SCAN", "program": "dft", "energy_above_hull_meV_per_atom": 51, "magnetic_order": "none"}, "notes_on_the_results": {"notes": ["The free electrons' plasma energy is 4.94 eV (6.4 along b, 4.3 at 3° from c and 3.7 nearly perpendicular to the bc plane). The plasmon is given for light polarised in the direction in which the crystal conducts best. That polarisation's ε₁ first rises through zero at 3.04 eV, but with an ε₂ of 9.0 that is too damped to count as a plasmon. The lowest zero that is sharp, or has little loss, is the plasmon at 18.50 eV.", "Up to 8 eV, the mean ε₂ of the transitions between bands has a local peak of 15 at 4.6 eV. For light polarised in the direction in which the crystal conducts best, the ε₂ of the transitions between bands is already over 1 at 0.3 eV, the lowest energy that is looked at, so no onset is given. A clear window, in which it stays under 1 just above the plasmon, is looked for only where the plasmon lies under 5 eV.", "At 633 nm, by axis, ε is −6.2 + 15i along b, −0.23 + 20i along a and 4.0 + 17i perpendicular to the ab plane. Depending on the polarisation, the reflectance runs from 47 to 59%, a contrast of 11 points by the unrounded values.", "The absorption of a small sphere of it in water has no strong, clear peak between 0.5 and 5 eV, but rises to 41 μm² per μm³ by 5 eV. The sphere's plasmon needs ε₁ near −3.5 and a small ε₂.", "From 0.88 eV to 3.04 eV, ε₁ is negative for one polarisation and positive for another, and that is the widest of several such stretches. But to count as hyperbolic it has to be larger in size than ε₂ in both, and no such range is 0.05 eV wide. Within that stretch it comes nearest at 2.50 eV, where ε is −3.1 + 9.7i along b and 3.9 + 12i at 25° from c."]}, "run_times": {"this_property": ["r²SCAN single point with independent-particle optics (8 atoms, 588 k-points, 294-point k-mesh for the optics, 114 bands, k·p interpolation between the k-points): 2.3 min on 4 vCPUs (AMD EPYC)."]}}